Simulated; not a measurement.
{"film": "amorphous In₂O₃", "defect": "one added H", "method": "Plane-wave PAW DFT in VASP 6.6.1, with the potentials In_d, Ga_d_GW, Zn, O and H, at 450 eV, in a periodic amorphous cell of about 72 metal atoms, made self-consistent at the one k-point (¼, ¼, ¼). Each run begins with a rough one in PBEsol, which in a charged cell gives a BRMIX warning, as it starts from neutral atoms. Every run is a single point at a structure that r²SCAN relaxed in our DFT code, in a cell that a learned potential had quenched. A defect's structure is a minimum from a search about one site. It needn't be the lowest there, nor its charge the stable one. The cell has one defect for about 100 O, and a uniform background cancels any charge. Its O are matched to the perfect film's by the least movement, which also names any vacant site, and a distance from the defect is from the nearest of that site and its H. r²SCAN and LAK are meta-GGAs, and HSE06 is a screened hybrid. A quadrupole coupling, as NMR sees it, is C_Q = eQV_zz/h, where V_zz is the largest principal value in size of the electric field gradient at the nucleus, with the atoms at rest and no spin. η is that tensor's asymmetry, from 0 to 1, and near 1 the sign of C_Q means little. Q is 2.85783 for ²H, −25.58 for ¹⁷O, 772 for ¹¹⁵In, 107 for ⁷¹Ga and 122 for ⁶⁷Zn, in mb (Pyykkö, Mol. Phys. 116, 1328, 2018), the last good to 8%. The cores are frozen, so their polarisation is left out. The atoms described are any H, any hydroxyl's O, the nearest metal to any H on metal and, where electrons are trapped, the nearby metal or pair of metals whose spheres gain most s electrons in r²SCAN. Beside an H, those must also match the metals that hold the electrons in our DFT code. If that leaves no O or no metal, the most changed one is added, which is that within 4 Å whose 1s level the defect moves most, up or down. In, Ga and Zn count as bonded to O within 2.65, 2.35 and 2.5 Å, and to H within 2.45, 2.2 and 2.25, and H to O within 1.3.", "film's_making": "The film is modelled by 7 cubic, periodic and stoichiometric cells of 180 atoms, with no surface and no hydrogen of their own. A learned potential cooled each from a melt, at 30 K/ps from 1,900 to 700 K, at no pressure. Most compositions were cooled more slowly, but those like this one then tend to crystallise. 5 more of this film's cells were dropped for beginning to crystallise. r²SCAN relaxed the cells to zero pressure, though a cube keeps a shear stress of about 1 GPa, and aged them: it put a vacancy (neutral, and +2) or a proton at each O, or a hydride beside each metal atom, relaxed, undid that and relaxed again, and kept any form that was over 0.04 eV lower with no O–O or metal–metal bond. A wider search can still find lower ones. A sputtered or ALD film isn't made so, and its structure may differ.", "known_errors": "Against PySCF's r²SCAN with all electrons in 11 small molecules, the gradients at In, Ga and Zn were on average 10 to 12% too small with the usual potentials, and 2 to 4% with semicore ones, which free the next s and p shells. With either they were about 4% too small at O, and 3% too large at H. In four cells of amorphous InGaZnO₄, semicore potentials raised In's by 10%, Ga's by 9% and Zn's by 4%. No value here is corrected for that. In five defects' cells with the usual potentials, a cutoff of 600 eV or four k-points moved an element's in r²SCAN by under 1% on average. No larger cell was tried, and no second code has repeated a film.", "lab_check": "Against seven measured couplings of Zn, Ga and O in crystalline oxides and hydroxides, r²SCAN's median miss was 20%, which misses our bar of 15%, LAK's 20% and HSE06's 18%. r²SCAN's were 20 to 26% too small at three Ga, 43% at the one Zn, and up to 17% too large at three O. With semicore potentials, which we tried afterwards, its median miss was 18%. We found none at In or H, or in a film.", "series": "Quadrupole couplings: added H atoms in amorphous In₂O₃", "cell": {"name": "cell 3, site 165", "atoms_with_no_defect": "In72 O108", "side_Å": 13.46, "film's_density_g/cm³": 6.77}, "charge": "+1", "hydrogen_is": "a hydroxyl", "atoms_within_4_Å_of_the_defect_or_described_below,_by_their_numbers_in_this_cell,_xyz_in_Å": "H 180: 0.00 0.00 0.00; O 165: 0.68 0.65 -0.30; O 131: -1.18 -1.20 0.75; In 43: 1.91 1.40 1.28; O 146: -2.02 1.69 0.56; In 71: -0.37 2.62 -0.56; In 8: -1.68 0.21 2.26; O 150: 0.26 1.28 2.70; In 59: 0.08 -2.69 1.44; In 57: 1.69 -1.41 -2.49; In 18: -3.09 1.03 -1.21; O 89: -0.11 -2.49 -2.42; O 118: -1.54 2.07 -2.39; O 123: -3.09 -0.98 -1.43; O 159: 0.93 3.33 1.07; O 124: -0.40 -1.22 3.39; O 98: 2.69 -2.37 -0.79; In 29: -3.30 -1.82 0.42; O 158: 3.01 0.14 -2.42; O 135: 3.17 -0.05 2.26; O 84: 2.09 -2.69 2.07", "about_this_form": ["The film doesn't go back once this defect is undone, so its changes include a lasting rearrangement."], "nuclei": [{"nucleus": "²H of atom 180", "is": "a hydroxyl's H", "neighbours_(and_how_many_O_each_metal_has)": "nearest O at 0.989 and 1.84 Å; its O has In at 2.14 Å (5 O), In at 2.25 Å (6 O)", "C_Q_MHz": {"r²SCAN": 0.223, "LAK": 0.222, "HSE06": 0.224}, "η": {"r²SCAN": 0.03, "LAK": 0.03, "HSE06": 0.03}}, {"nucleus": "¹⁷O of atom 165", "is": "a hydroxyl's O", "neighbours_(and_how_many_O_each_metal_has)": "In at 2.14 Å (5 O), In at 2.25 Å (6 O); H at 0.989 Å", "from_the_defect_Å": 0.99, "in_the_perfect_film": "In at 2.09 Å (5 O), In at 2.12 Å (5 O), In at 2.21 Å (6 O)", "moved_from_there_Å": 0.18, "in_the_perfect_film_in_r²SCAN": {"C_Q_MHz": 6.44, "η": 0.36}, "C_Q_MHz": {"r²SCAN": -5.05, "LAK": -5.19, "HSE06": -5.13}, "η": {"r²SCAN": 0.7, "LAK": 0.65, "HSE06": 0.7}}, {"nucleus": "¹¹⁵In of atom 43", "is": "the most changed metal within 4 Å", "neighbours": "O at 2.12, 2.14, 2.15, 2.18 and 2.18 Å; nearest metal In at 3.18 Å", "from_the_defect_Å": 2.69, "in_the_perfect_film": "O at 2.09, 2.11, 2.16, 2.19 and 2.19 Å; nearest metal In at 3.11 Å", "moved_from_there_Å": 0.1, "in_the_perfect_film_in_r²SCAN": {"C_Q_MHz": 137, "η": 0.4}, "C_Q_MHz": {"r²SCAN": 191, "LAK": 192, "HSE06": 203}, "η": {"r²SCAN": 0.32, "LAK": 0.31, "HSE06": 0.29}}], "other_atoms_within_4_Å": {"columns": "the atom (and its neighbours), its distance from the defect in Å, C_Q in MHz in the perfect film in r²SCAN, the same here in r²SCAN, LAK and HSE06, and η here in r²SCAN", "rows": ["O 131 (In3) 1.84 -5.02 -4.05 -3.86 -4.24 0.67", "O 146 (In4) 2.70 2.30 2.04 1.95 2.09 0.81", "In 71 (6 O) 2.71 -86 -117 -117 -126 0.71", "In 8 (6 O) 2.83 -140 121 119 129 0.92", "O 150 (In4) 3.00 -3.05 -3.22 -3.13 -3.32 0.43", "In 59 (5 O) 3.05 -223 -194 -191 -207 0.78", "In 57 (5 O) 3.32 -255 357 351 375 0.84", "In 18 (6 O) 3.47 -313 -315 -312 -333 0.45", "O 89 (In3) 3.48 5.06 3.87 3.62 4.04 0.43", "O 118 (In4) 3.52 -2.06 -2.41 -2.23 -2.55 0.55", "O 123 (In3) 3.55 5.58 5.51 5.09 5.77 0.19", "O 159 (In4) 3.62 -2.36 -2.23 -2.15 -2.34 0.03", "O 124 (In4) 3.63 -2.39 -2.42 -2.33 -2.53 0.75", "O 98 (In3) 3.67 5.42 4.68 4.38 4.92 0.40", "In 29 (5 O) 3.80 -89 -115 -114 -121 0.82", "O 158 (In3) 3.86 3.60 4.58 4.03 4.94 0.47", "O 135 (In3) 3.89 -4.52 -5.04 -4.75 -5.32 0.73", "O 84 (In3) 3.98 4.89 4.51 4.08 4.83 0.68"]}, "run_times": ["r²SCAN ground state, with core levels and field gradients, in VASP, 2 runs (180 to 181 atoms): 461 to 777 s each on 16 vCPUs (AMD EPYC, Intel Xeon).", "LAK ground state, with core levels and field gradients, in VASP (181 atoms): 768 s on 16 vCPUs (AMD EPYC).", "HSE06 ground state, with core levels and field gradients, in VASP (181 atoms): 2,789 s on 16 vCPUs (AMD EPYC)."]}